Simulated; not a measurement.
{"formula": "NiP2TeO9", "space_group": "Pnma", "property": "altermagnetism and spin splitting", "method": {"name": "r²SCAN+U (U = 2.4 eV on Ni)", "program": "dft", "known_error": "Its classing of a given order agreed with a second analysis for all 137 antiferromagnets in our tests, and r²SCAN overstated the largest splitting by 40% in the one metal that we set against photoemission (Yang et al., arXiv:2405.12575)."}, "notes": ["These values belong to the calculated collinear order, which may well not be the real one, and another order would have others.", "The remaining notes are on the crystal's structure and ground state.", "In our tests on oxides of divalent Mn or Ni, the gap in r²SCAN with a U was mostly too narrow, by up to 1.8 eV.", "r²SCAN+U can choose the wrong magnetic order, or give one to a crystal that really has none."], "caution": "Some of these results are doubtful; see the notes after them.", "structure": {"cell": {"a": 13.841, "b": 6.32, "c": 7.873}, "sites": [["Ni", "4a", 0, 0, 0], ["P", "4c", 0.0544, 0.25, 0.3419], ["P", "4c", 0.1925, 0.25, 0.9244], ["Te", "4c", 0.3797, 0.25, 0.8438], ["O", "4c", 0, 0.25, 0.1774], ["O", "4c", 0.2519, 0.25, 0.7446], ["O", "4c", 0.2931, 0.25, 0.0352], ["O", "4c", 0.4608, 0.25, 0.6615], ["O", "4c", 0.4894, 0.25, -0.0008], ["O", "8d", 0.1239, 0.0593, 0.3591], ["O", "8d", 0.1389, 0.048, 0.9497]], "relaxed_in": "r²SCAN+U (U = 2.4 eV on Ni)", "starting_structure": "a calculated one from the Materials Project"}, "values": {"is_altermagnet": true, "largest_spin_moment_within_a_sphere_μB": 1.72, "wave_type": "d", "mean_splitting_in_the_top_1_eV_of_filled_states_eV": 0.007, "mean_splitting_in_the_bottom_1_eV_of_empty_states_eV": 0.049, "largest_splitting_in_those_filled_states_eV": 0.057, "is_clearly_below_other_sorts_of_order": false, "best_other_order_less_best_altermagnet_meV_per_magnetic_atom": 0.0}, "ground_state": {"method": "r²SCAN+U", "program": "dft", "energy_above_hull_meV_per_atom": 67, "magnetic_order": "antiferromagnetic"}, "notes_on_the_results": {"notes": ["In the calculated order, spins are opposed in all of the Ni–Ni pairs at 3.16 Å. The real crystal's pattern can be another.", "It is an altermagnet, of d-wave type. No translation or inversion takes one spin's atoms to the other's, but a twofold screw rotation does. So the two spins' bands are split, with a sign that changes across two surfaces through Γ. Of the orders that were searched, the best that isn't an altermagnet lies within 0.5 meV per Ni of it, which is too close to rank. That compares the best order of each sort on the structure and k-points of the search's rougher runs, and so leaves out what each gains by relaxing. The two oppose about the same shares of the near pairs of spins, so a list of orders by those shares may show them as one. An order that alternates from cell to cell is no altermagnet. For each of the 7 distinct ways to double the cell, the one that is most like this order was also run, with no atom moved from this order's own relaxed structure. The lowest of those, which alternates across the (100) planes, lies within 0.5 meV per Ni of it, which is too close to rank. The energy that is given for the best other order counts the lowest of the doubled cells too.", "The splittings leave out spin–orbit coupling, and are between each band and the same band of the other spin at its k-point. A mean splitting is over a mesh of 251 k-points that is skewed to keep off the planes where symmetry allows no splitting. The largest splitting found in the top 1 eV of the filled states is 0.057 eV, between −1.05 and −0.99 eV from the valence top, at a point near k = (0.42, 0.41, 0.13). Bands are paired in order of energy, which understates a splitting where they cross. Here k is in the reciprocal axes of the conventional cell."]}, "run_times": {"this_property": ["r²SCAN+U single point with band energies (52 atoms, 60 k-points, bands at 125 k-points, spin-polarised): 3.1 min on 16 vCPUs (Intel Xeon).", "r²SCAN+U single point, 8 runs (spin-polarised): from 18 s (52 atoms, 32 k-points) to 1.7 min (104 atoms, 16 k-points) on 16 vCPUs, summing to 8.2 min.", "Together these used 3.0 vCPU-hours."]}}